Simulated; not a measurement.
{"formula": "InAlTeO6", "space_group": "P-31c", "property": "infrared spectrum", "method": {"name": "r²SCAN, from the harmonic vibrations at Γ and the Born charges", "program": "dft", "known_error": "In our tests of r²SCAN on 200 measured infrared and Raman lines of 41 crystals, half of the frequencies were within 1.6% and nine in ten within 7%, soft ones worst, but no intensity was compared with a measurement."}, "notes": ["By symmetry, the optical modes are 3A1g + 8Eg, seen in Raman spectra alone; 5A2u + 9Eu, seen in infrared spectra alone; and 4A1u + 5A2g, seen in neither.", "Only a few kinds of bond are examined in naming a mode's motion, so it may also stretch others.", "The lines are at their harmonic, transverse frequencies. Stability away from Γ wasn't calculated. Intensities are areas, averaged over directions and for a mole of the formula as it's written. A relative one has the largest as 100, and is null where symmetry forbids the line. Brackets give the direction of the field that is absorbed. Only the main shares of the kinetic energy are given.", "The values leave out spin–orbit coupling.", "The remaining notes are on the crystal's structure and ground state.", "The gap in r²SCAN is typically 20 to 30% too narrow, by our tests."], "values": {"infrared_active_lines": 14, "strongest_line_cm-1": 556, "its_intensity_km_per_mol": 2644, "total_intensity_km_per_mol": 6378, "highest_polar_longitudinal_frequency_cm-1": 786, "lines": [{"frequency_cm-1": 115, "symmetry": "Eg", "relative_intensity": null, "raman_active": true, "kinetic_energy": "Te 55%, O 34%"}, {"frequency_cm-1": 144, "symmetry": "Eu (⊥ c)", "relative_intensity": 0, "raman_active": false, "kinetic_energy": "In 96%"}, {"frequency_cm-1": 162, "symmetry": "A2g", "relative_intensity": null, "raman_active": false, "kinetic_energy": "Te 77%, O 23%"}, {"frequency_cm-1": 168, "symmetry": "A2u (∥ c)", "relative_intensity": 10, "raman_active": false, "kinetic_energy": "In 58%, O 34%"}, {"frequency_cm-1": 188, "symmetry": "Eu (⊥ c)", "relative_intensity": 9, "raman_active": false, "kinetic_energy": "In 68%, Te 18%"}, {"frequency_cm-1": 205, "symmetry": "A1u", "relative_intensity": null, "raman_active": false, "kinetic_energy": "In 98%"}, {"frequency_cm-1": 231, "symmetry": "A2u (∥ c)", "relative_intensity": 1, "raman_active": false, "kinetic_energy": "Al 44%, Te 39%, O 17%"}, {"frequency_cm-1": 238, "symmetry": "A2g", "relative_intensity": null, "raman_active": false, "kinetic_energy": "Al 63%, O 30%"}, {"frequency_cm-1": 251, "symmetry": "Eu (⊥ c)", "relative_intensity": 1, "raman_active": false, "kinetic_energy": "O 97%"}, {"frequency_cm-1": 298, "symmetry": "Eg", "relative_intensity": null, "raman_active": true, "kinetic_energy": "O 96%"}, {"frequency_cm-1": 352, "symmetry": "Eu (⊥ c)", "relative_intensity": 27, "raman_active": false, "kinetic_energy": "O 82%, Te 16%"}, {"frequency_cm-1": 367, "symmetry": "A2u (∥ c)", "relative_intensity": 0, "raman_active": false, "kinetic_energy": "O 71%, Al 16%"}, {"frequency_cm-1": 374, "symmetry": "Eg", "relative_intensity": null, "raman_active": true, "kinetic_energy": "O 85%"}, {"frequency_cm-1": 385, "symmetry": "A2g", "relative_intensity": null, "raman_active": false, "kinetic_energy": "O 87%"}, {"frequency_cm-1": 397, "symmetry": "A1u", "relative_intensity": null, "raman_active": false, "kinetic_energy": "O 100%"}, {"frequency_cm-1": 426, "symmetry": "A1g", "relative_intensity": null, "raman_active": true, "kinetic_energy": "O 100%"}, {"frequency_cm-1": 445, "symmetry": "Eu (⊥ c)", "relative_intensity": 4, "raman_active": false, "kinetic_energy": "O 44%, Al 36%, Te 19%"}, {"frequency_cm-1": 446, "symmetry": "Eg", "relative_intensity": null, "raman_active": true, "kinetic_energy": "O 60%, Al 22%, Te 18%"}, {"frequency_cm-1": 479, "symmetry": "Eg", "relative_intensity": null, "raman_active": true, "kinetic_energy": "O 50%, Al 47%", "motion": "stretches Al–O"}, {"frequency_cm-1": 484, "symmetry": "Eu (⊥ c)", "relative_intensity": 19, "raman_active": false, "kinetic_energy": "O 67%, Al 30%", "motion": "stretches Al–O"}, {"frequency_cm-1": 556, "symmetry": "Eu (⊥ c)", "relative_intensity": 100, "raman_active": false, "kinetic_energy": "O 74%, Al 21%", "motion": "stretches Al–O"}, {"frequency_cm-1": 557, "symmetry": "A2u (∥ c)", "relative_intensity": 27, "raman_active": false, "kinetic_energy": "O 66%, Al 30%", "motion": "stretches Al–O"}, {"frequency_cm-1": 570, "symmetry": "Eg", "relative_intensity": null, "raman_active": true, "kinetic_energy": "O 80%, Al 16%", "motion": "stretches Al–O"}, {"frequency_cm-1": 580, "symmetry": "A2g", "relative_intensity": null, "raman_active": false, "kinetic_energy": "O 84%, Al 16%", "motion": "stretches Al–O"}, {"frequency_cm-1": 606, "symmetry": "Eg", "relative_intensity": null, "raman_active": true, "kinetic_energy": "O 99%", "motion": "stretches Te–O"}, {"frequency_cm-1": 622, "symmetry": "A1g", "relative_intensity": null, "raman_active": true, "kinetic_energy": "O 100%", "motion": "stretches Al–O"}, {"frequency_cm-1": 633, "symmetry": "Eu (⊥ c)", "relative_intensity": 5, "raman_active": false, "kinetic_energy": "O 99%", "motion": "stretches Te–O"}, {"frequency_cm-1": 633, "symmetry": "A1u", "relative_intensity": null, "raman_active": false, "kinetic_energy": "O 99%", "motion": "stretches Al–O"}, {"frequency_cm-1": 655, "symmetry": "A2u (∥ c)", "relative_intensity": 30, "raman_active": false, "kinetic_energy": "O 87%", "motion": "stretches Te–O"}, {"frequency_cm-1": 702, "symmetry": "Eg", "relative_intensity": null, "raman_active": true, "kinetic_energy": "O 96%", "motion": "stretches Te–O"}, {"frequency_cm-1": 723, "symmetry": "Eu (⊥ c)", "relative_intensity": 9, "raman_active": false, "kinetic_energy": "O 96%", "motion": "stretches Te–O"}, {"frequency_cm-1": 735, "symmetry": "A1u", "relative_intensity": null, "raman_active": false, "kinetic_energy": "O 99%", "motion": "stretches Te–O"}, {"frequency_cm-1": 738, "symmetry": "A1g", "relative_intensity": null, "raman_active": true, "kinetic_energy": "O 100%", "motion": "stretches Te–O"}, {"frequency_cm-1": 785, "symmetry": "A2g", "relative_intensity": null, "raman_active": false, "kinetic_energy": "O 76%", "motion": "stretches Te–O"}]}, "structure": {"cell": {"a": 4.998, "c": 9.197}, "sites": [["In", "2b", 0, 0, 0], ["Al", "2c", "1/3", "2/3", 0.25], ["Te", "2d", "2/3", "1/3", 0.25], ["O", "12i", 0.0031, 0.3611, 0.1371]], "relaxed_in": "r²SCAN", "starting_structure": "a calculated one from the Alexandria database"}, "ground_state": {"method": "r²SCAN", "program": "dft", "energy_above_hull_meV_per_atom": 12, "magnetic_order": "none"}, "notes_on_the_results": {"notes": ["The Born charges, as means over directions and each element's atoms, are 3.76 for In, 2.96 for Al, 4.97 for Te and −1.95 for O. A line's dipole needn't follow from the mean Born charges, since their principal values run from 2.17 to 3.35 for Al and from −2.54 to −1.26 for O."]}, "run_times": {"this_property": ["r²SCAN DFPT Γ-point phonons, permittivity and Born charges with their ground state (18 atoms, 75 k-points, further k-points of its own for the field's response): 36 s on 16 vCPUs (Intel Xeon)."]}}